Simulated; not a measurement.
{"formula": "C10H9O3N2Cl·H2O", "space_group": "P1", "property": "effective masses", "method": {"name": "r²SCAN+rVV10 without spin–orbit coupling or phonons, as the bare bands' conductivity masses, averaged over each edge's carriers at 300 K", "program": "The DFT code and BoltzTraP2 26.3.1"}, "notes": ["A carrier's mass is the harmonic mean over directions.", "The distance to the next band is the least at one k-point, among the states within 0.1 eV of the edge.", "Values are capped at 50 mₑ. A heavier mass is only rough, and the interpolation's noise can make it far too light.", "Coordinates of k are in the reciprocal axes of the conventional cell.", "The remaining notes are on the crystal's structure and ground state.", "In a crystal of molecules, the gap in r²SCAN+rVV10 was typically 35 to 45% narrower than by G₀W₀ in our tests."], "caution": "Some of these results are doubtful; see the notes after them.", "values": {"electron_mass_mₑ": 2.7, "electron_masses_by_direction_mₑ": {"at 25° from a": 1.5, "at 19° from [1−11]": 2.8, "at 16° from b": 8.9}, "electron_density_of_states_mass_mₑ": 3.4, "effective_density_of_conduction_states_at_300_K_per_cm3": 1.6e+20, "conduction_bottom_at": "zone-boundary point k = (0, 0, 0.5)", "distance_to_the_next_conduction_band_eV": 1.07, "hole_mass_mₑ": 4.1, "hole_masses_by_direction_mₑ": {"along a": 1.6, "at 7° from c": 8.6, "normal to the ac plane": "over 50"}, "hole_density_of_states_mass_mₑ": 7.7, "effective_density_of_valence_states_at_300_K_per_cm3": 5.3e+20, "valence_top_at": "zone-boundary point k = (0, 0, 0.5)", "distance_to_the_next_valence_band_eV": 0.21}, "structure": {"cell": {"a": 6.519, "b": 6.813, "c": 6.961, "alpha": 74.84, "beta": 81.81, "gamma": 61.64}, "sites": [["C", "1a", 0, 0, 0], ["C", "1a", 0.0094, 0.3719, 0.3891], ["C", "1a", 0.0858, 0.3786, 0.8687], ["C", "1a", 0.2097, 0.9764, 0.9059], ["C", "1a", 0.2548, 0.1648, 0.8383], ["C", "1a", 0.4846, 0.1237, 0.7422], ["C", "1a", 0.585, 0.6821, 0.4061], ["C", "1a", 0.7624, 0.4385, 0.458], ["C", "1a", 0.8337, 0.2155, 0.0265], ["C", "1a", 0.8746, 0.4049, 0.9618], ["H", "1a", 0.0366, 0.7355, 0.4407], ["H", "1a", 0.0862, 0.0455, 0.4485], ["H", "1a", 0.1166, 0.527, 0.8232], ["H", "1a", 0.3413, 0.8104, 0.8831], ["H", "1a", 0.3751, 0.472, 0.6105], ["H", "1a", 0.44, 0.6993, 0.3294], ["H", "1a", 0.5127, 0.7511, 0.5393], ["H", "1a", 0.6593, 0.7872, 0.3101], ["H", "1a", 0.7439, 0.5718, 0.9829], ["H", "1a", 0.9078, 0.872, 0.6064], ["H", "1a", 0.9658, 0.8539, 0.0524], ["O", "1a", 0.0561, 0.8137, 0.531], ["O", "1a", 0.0771, 0.5175, 0.3247], ["O", "1a", 0.155, 0.1552, 0.3986], ["O", "1a", 0.6461, 0.9293, 0.7542], ["N", "1a", 0.513, 0.3118, 0.6384], ["N", "1a", 0.727, 0.2713, 0.5628], ["Cl", "1a", 0.5694, 0.2511, 0.1428]], "relaxed_in": "r²SCAN+rVV10", "starting_structure": "a measured one from the Crystallography Open Database"}, "ground_state": {"method": "r²SCAN+rVV10", "program": "dft", "energy_above_hull_meV_per_atom": 255, "magnetic_order": "none"}, "notes_on_the_results": {"notes": ["Holes, whose edge lies at the zone-boundary point k = (0, 0, 0.5): 1.65 mₑ along a, 8.57 at 7° from c and 230 normal to the ac plane, with a harmonic mean of 4.12. Their density-of-states mass, with all bands and valleys, is 7.66 mₑ. At the edge's own wavevector, the next band lies 0.34 eV lower. Among the states within 0.1 eV of the edge, that vertical distance falls to about 0.21 eV.", "The remaining notes are on the crystal's structure and ground state.", "Its volume ends 5% smaller than in the measured structure from which it began. The calculation leaves out thermal and zero-point expansion."], "on_the_method": {"known_error": "We have no test on crystals of molecules or on bands as narrow as its holes', whose masses depend strongly on the functional, and whose real carriers often hop as small polarons."}}, "run_times": {"this_property": ["r²SCAN+rVV10 single point with band energies, 5 runs (28 atoms, 48 k-points): from 16 s (bands at 106 k-points) to 26 s (bands at 320 k-points) on 16 vCPUs (AMD EPYC), summing to 1.8 min.", "BoltzTraP2, band interpolation and Boltzmann transport (28 atoms, 3 bands, 630 irreducible k-points): 7 s on 4 vCPUs (AMD EPYC).", "Together these used 28 vCPU-minutes."]}}